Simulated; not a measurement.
{"title": "HF breaking the Si–O back bond of (*O)₃SiF, with a neighbouring group of the surface as the proton's relay, on amorphous SiO₂ with 4.1 OH per nm², at site 1", "sort": "cleavage of a back bond", "process": "chemical etching, by neutral molecules or atoms in a vacuum, with no ions, light or solvent", "equation": "(*O)₃SiF + HF(g) → (*O)₂SiF₂ + *OH", "notation": "A star marks an atom that is bound to the rest of the solid, a dot a dangling bond, and (g) one molecule or atom in the gas.", "surface": "amorphous SiO₂ with 4.1 OH per nm². On the reacting Si atom, F took the place of OH. The values are those of this slab's site 1 alone, and a glass's other sites can differ widely, even with the same formula.", "molecules": ["HF, hydrogen fluoride"], "series": [{"series": "A molecule breaks one of a surface atom's bonds (the etchant: HF; the surface: amorphous SiO₂ with 4.1 OH per nm²; the site: 1; the bond: to *O (a back bond); the atom's end groups: F; the atom's bonds to the solid: 3)", "what_changes": "the proton's relay", "here": "a group of the surface"}, {"series": "A molecule breaks one of a surface atom's bonds (the etchant: HF; the proton's relay: a group of the surface; the surface: amorphous SiO₂ with 4.1 OH per nm²; the site: 1; the bond: to *O (a back bond); the atom's bonds to the solid: 3)", "what_changes": "the atom's end groups", "here": "F"}, {"series": "A molecule breaks one of a surface atom's bonds (the etchant: HF; the proton's relay: a group of the surface; the atom's end groups: F; the atom's bonds to the solid: 3; the kind of bond: one to the solid)", "what_changes": "the surface and its site, and where an atom has unlike bonds the one that breaks", "here": "amorphous SiO₂ with 4.1 OH per nm²; site 1; (*O)₃SiF; bond to *O (a back bond)"}, {"series": "A molecule breaks one of a surface atom's bonds (the etchant: HF; the proton's relay: a group of the surface; the surface: amorphous SiO₂ with 4.1 OH per nm²; the site: 1; the atom's end groups at first: F; the kind of bond: one to the solid; the earlier steps' gas: HF)", "what_changes": "the number of earlier steps on that atom", "here": "0, (*O)₃SiF, bond to *O (a back bond)"}], "method": {"slab": "The slab was cut from a glass that the learned potential PET-MAD-S 1.6 quenched from the melt, and that r²SCAN+rVV10 relaxed to zero stress. Its lower part is held, and the cut bonds there are capped with H or OH. That potential chose which silanols to condense, and annealed the top, and r²SCAN+rVV10 then chose among several forms. For this record DFT relaxed all but the 34 held atoms of the slab's 100 (Si₂₉H₁₁O₅₉F), in a periodic cell of 12.05 by 12.04 Å at 91° (1.45 nm²) that is 25 Å high.", "dft": "Plane-wave PAW DFT in our DFT code, with a cutoff of 570 eV (around which the plane waves fade out), the Γ point alone, Gaussian smearing of 0.01 eV and a dipole correction. Each gas is one molecule in a box, at the same cutoff. Structures were converged on r²SCAN+rVV10's own forces, to 0.03 eV/Å unless a doubt says otherwise, by our optimiser, in which a learned potential only chooses the next point. Each energy is then a single point with a search for lower electronic states, magnetic ones included. The values in HSE06-D3(BJ), rev-vdW-DF2, RPBE and ωB97M-V are such single points on r²SCAN+rVV10's structures, and not those methods' own minima or saddles. RPBE has no dispersion term, so can put a state that dispersion binds, as it does a large adsorbed molecule, far too high. VASP 6.6.1 repeated r²SCAN+rVV10's single points, with its own PAW datasets and a cutoff of 600 eV.", "search": "Paths were searched with the potential PET-MAD (PET-MAD-S 1.6, learned from r²SCAN without spin), with D3(BJ) added. From 5 choices of reacting atoms it relaxed 179 poses with the bonds half made, tried to climb from 26 of them to saddles, and drove the bonds from 16 other starts, and found 29 paths, repeats included. 3 of the lowest paths were then tried in DFT. The record gives one that runs downhill from the gas if there is one, and otherwise the lowest, preferring those without side reactions. Each saddle has a negative curvature in DFT, and was followed down on both sides. A lower path, or another reaction altogether, may exist. Any barrier between the gas and the path's start wasn't searched for in DFT. Beside those counts, a second search from 38 new starts, with another learned potential, offered DFT no further path. The lowest product was also sought by a second search, from new starts. Paths were only sought at the bonds that have a relay nearby, but products at any of the site's like bonds.", "clusters": "A value “on a cluster” is the slab's in ωB97M-V, plus the named method's less ωB97M-V's on H10F2O4Si3, which is cut from each structure around the reacting atoms, with H on its 8 cut bonds. A gas is its own cluster. Those runs are our DFT code's, all-electron and scalar-relativistic, with the functionals in x2c-TZVPPall with added diffuse functions, and with no counterpoise correction. CCSD(T) is on restricted Hartree–Fock orbitals, with a frozen core and frozen natural orbitals, in x2c-TZVPPall, and MP2 adds the step to x2c-QZVPPall with diffuse functions, without extrapolating. Whatever the cluster leaves out, such as most of a molecule's binding by dispersion, stays the hybrid's. As a test of the cut, the change from r²SCAN+rVV10 to ωB97M-V in the barrier differs by 0.05 eV between cluster and slab, or 5% of that value.", "zero_point_terms": "They are harmonic, from the vibrations of 11 atoms at and around the reacting bonds, with all the others held.", "warnings": "The optimiser's points go through the program's interface for dynamics, which can warn of a trajectory's energy whenever the search jumps to an unrelated structure. A real change of electronic state at a given structure shows against its single point, and is then listed as a doubt."}, "known_errors": ["Where 17 saddles from the same search were set against experiments, mostly for small molecules on silicon and metals, r²SCAN+rVV10's energy from the gas was off by 0.38 eV on average (70% of their mean size), and too low in 16. Against seven measured activation energies of eliminations from silanes, halodisilanes and germanes in the gas, r²SCAN+rVV10 with zero-point terms was off by 0.18 eV on average (8%), and missed our mark on the changes between like reactions (0.28 eV off, or about 100% of their mean size). On those molecules ωB97M-V (7%) and CCSD(T) (5%) met our marks. The highest step of one atom's removal didn't predict the measured activation energies of eight whole etches of Si and SiO₂, and missed our mark. Three of those, all by halogens or their atoms, had a stage for which no path to a stable product was found, and the other five were off by 0.8 eV on average (about 80%).", "In a random 44 steps with a whole barrier, a harder search from another seed moved that by a mean 0.04 eV (3%), and lowered no highest saddle by over 0.05 eV, but in two it found only a barrier 0.3 or 0.5 eV (5 or 48%) higher. Of eight with a partial or stray path, it lowered one by 1.05 eV (75% of those barriers' mean). Of 11 with no barrier, it gave a saddle in one. ", "Energies are electronic ones, extrapolated to no smearing, with no zero-point, thermal or entropy terms and no spin–orbit coupling. They hold for this slab and coverage, and the slab's size wasn't varied for this case."], "doubts": ["This is one patch of 1.5 nm² of one glass, whose sites differ from each other and from other patches'. It has strained small rings, and hollows about 5 Å deep.", "Some of these results are doubtful; see the notes after them."], "reacting_bonds": {"mechanism_searched": "The reacting Si atom gains F, and the O atom from which it parts gains H. The proton goes by way of a neighbouring group of the surface, which takes it and gives up one of its own.", "site_and_mechanism": "by a relay", "bonds_to_form": ["Si74–F101", "O96–H102", "O63–H97"], "bonds_to_break": ["F101–H102", "O96–H97", "Si74–O63"]}, "outcome": "One saddle was found on the path.", "values": [{"quantity": "barrier", "definition": "The energy of the saddle less that of the path's start.", "eV": {"r²SCAN+rVV10": 0.88, "CCSD(T) on a cluster": 1.02, "HSE06-D3(BJ)": 0.97, "rev-vdW-DF2": 0.82, "RPBE": 0.97, "ωB97M-V": 0.94, "r²SCAN+rVV10 in VASP": 0.88}, "agreement": "The slab's 4 methods with dispersion span 0.15 eV, or 17% of r²SCAN+rVV10's value.", "zero_point_term_to_add_eV": {"r²SCAN+rVV10": -0.07}}, {"quantity": "saddle's energy from the gas", "definition": "The energy of the saddle less that of the reactants apart. It's negative where the saddle lies below the gas's level.", "eV": {"r²SCAN+rVV10": 0.22, "CCSD(T) on a cluster": 0.52, "HSE06-D3(BJ)": 0.44, "rev-vdW-DF2": 0.29, "RPBE": 0.8, "ωB97M-V": 0.4, "r²SCAN+rVV10 in VASP": 0.23}, "agreement": "The slab's 4 methods with dispersion agree on the sign, and span 0.22 eV, or 100% of r²SCAN+rVV10's value. RPBE, without dispersion, has the same sign as r²SCAN+rVV10.", "zero_point_term_to_add_eV": {"r²SCAN+rVV10": 0.01}}, {"quantity": "reverse barrier", "definition": "The energy of the saddle less that of the path's end.", "eV": {"r²SCAN+rVV10": 1.62, "CCSD(T) on a cluster": 1.85, "HSE06-D3(BJ)": 1.77, "rev-vdW-DF2": 1.62, "RPBE": 2.17, "ωB97M-V": 1.74, "r²SCAN+rVV10 in VASP": 1.62}, "agreement": "The slab's 4 methods with dispersion span 0.15 eV, or 9% of r²SCAN+rVV10's value.", "zero_point_term_to_add_eV": {"r²SCAN+rVV10": -0.08}}, {"quantity": "adsorption energy", "definition": "The energy of the path's start less that of the reactants apart. It's negative where the gas binds, before it reacts. Only places near the reacting sites were searched.", "eV": {"r²SCAN+rVV10": -0.65, "CCSD(T) on a cluster": -0.5, "HSE06-D3(BJ)": -0.53, "rev-vdW-DF2": -0.53, "RPBE": -0.17, "ωB97M-V": -0.53, "r²SCAN+rVV10 in VASP": -0.65}, "agreement": "The slab's 4 methods with dispersion agree on the sign, and span 0.12 eV, or 18% of r²SCAN+rVV10's value. RPBE, without dispersion, has the same sign as r²SCAN+rVV10.", "zero_point_term_to_add_eV": {"r²SCAN+rVV10": 0.08}}, {"quantity": "reaction energy", "definition": "The energy of the path's end less that of the reactants apart. It's negative where the step releases energy. The product is the minimum in which this path ends, and may not be the lowest.", "eV": {"r²SCAN+rVV10": -1.4, "CCSD(T) on a cluster": -1.33, "HSE06-D3(BJ)": -1.33, "rev-vdW-DF2": -1.33, "RPBE": -1.37, "ωB97M-V": -1.34, "r²SCAN+rVV10 in VASP": -1.39}, "agreement": "The slab's 4 methods with dispersion agree on the sign, and span 0.07 eV, or 5% of r²SCAN+rVV10's value. RPBE, without dispersion, has the same sign as r²SCAN+rVV10.", "zero_point_term_to_add_eV": {"r²SCAN+rVV10": 0.09}}], "rate_constants": {"about": "log₁₀ of rates in s⁻¹ over one saddle at one site, by harmonic transition-state theory. Each takes its method's energies, and r²SCAN+rVV10's quantum vibrations of the atoms that the zero-point terms cover, with those under 50 cm⁻¹ raised to that. The spread is that of the methods with dispersion. It isn't the whole error, since tunnelling, other paths, anharmonic motion and the other atoms' entropy are left out. None is given where a barrier is too low for the theory, or from a molecule that the method binds by under 3kT. They haven't been checked against measurements, and aren't rates of growth or etching.", "tables": [{"of": "From the gas over the saddle. It's for a free site and an ideal gas at 1 Torr, and holds while adsorbed molecules mostly desorb again. None is given where they would mostly fill the site.", "rates": [{"celsius": 25, "log10_per_second": {"r²SCAN+rVV10": null, "CCSD(T) on a cluster": -6.3, "HSE06-D3(BJ)": -4.9, "rev-vdW-DF2": -2.4, "RPBE": -11.0, "ωB97M-V": -4.3}}, {"celsius": 250, "log10_per_second": {"r²SCAN+rVV10": 0.1, "CCSD(T) on a cluster": -2.8, "HSE06-D3(BJ)": -2.0, "rev-vdW-DF2": -0.5, "RPBE": -5.5, "ωB97M-V": -1.6}, "spread_in_decades": 2.9}, {"celsius": 600, "log10_per_second": {"r²SCAN+rVV10": 0.8, "CCSD(T) on a cluster": -0.8, "HSE06-D3(BJ)": -0.4, "rev-vdW-DF2": 0.5, "RPBE": -2.5, "ωB97M-V": -0.2}, "spread_in_decades": 1.6}]}, {"of": "From the path's start over the saddle. The molecule can desorb instead, so this doesn't rank gases by how readily they react.", "rates": [{"celsius": 25, "log10_per_second": {"r²SCAN+rVV10": -1.4, "CCSD(T) on a cluster": -3.8, "HSE06-D3(BJ)": -2.9, "rev-vdW-DF2": -0.4, "RPBE": -2.9, "ωB97M-V": -2.4}, "spread_in_decades": 3.4}, {"celsius": 250, "log10_per_second": {"r²SCAN+rVV10": 4.4, "CCSD(T) on a cluster": 3.0, "HSE06-D3(BJ)": 3.5, "rev-vdW-DF2": 5.0, "RPBE": null, "ωB97M-V": 3.8}, "spread_in_decades": 2.0}, {"celsius": 600, "log10_per_second": {"r²SCAN+rVV10": 7.5, "CCSD(T) on a cluster": 6.7, "HSE06-D3(BJ)": 6.9, "rev-vdW-DF2": 7.8, "RPBE": null, "ωB97M-V": 7.1}, "spread_in_decades": 1.1}]}, {"of": "Backwards from the path's end over the saddle.", "rates": [{"celsius": 25, "log10_per_second": {"r²SCAN+rVV10": -14.1, "CCSD(T) on a cluster": -18.0, "HSE06-D3(BJ)": -16.6, "rev-vdW-DF2": -14.1, "RPBE": -23.4, "ωB97M-V": -16.1}, "spread_in_decades": 3.9}, {"celsius": 250, "log10_per_second": {"r²SCAN+rVV10": -3.1, "CCSD(T) on a cluster": -5.3, "HSE06-D3(BJ)": -4.5, "rev-vdW-DF2": -3.1, "RPBE": -8.4, "ωB97M-V": -4.2}, "spread_in_decades": 2.2}, {"celsius": 600, "log10_per_second": {"r²SCAN+rVV10": 2.8, "CCSD(T) on a cluster": 1.4, "HSE06-D3(BJ)": 1.9, "rev-vdW-DF2": 2.7, "RPBE": -0.4, "ωB97M-V": 2.1}, "spread_in_decades": 1.4}]}]}, "notes": ["A separate search over sites and conformers found no product of this equation alone that lies more than 0.05 eV below this path's."], "states": {"about": "All of these are r²SCAN+rVV10's, unless a key names another method. An atom's number is its place in the cell, and a bonded neighbour is any atom within about 1.3 times the sum of the covalent radii, which at a saddle can be a mere contact. Energies count from the surface before the step, with any arriving gas far away. An imaginary wavenumber is from DFT's curvature along a direction that the optimiser's model gave, so its size is a lower limit. Stiff vibrations are the harmonic ones above 1300 cm⁻¹, of the atoms around the reacting bonds alone. A slab's gap and edges are those of the whole thin slab at its k-points, surface states and underside included, so they aren't the material's own. Where a molecule has no bound empty level, its LUMO is a state of its box. The dipole is the whole cell's, and is positive where its positive end is on top.", "in_order": [{"state": "the surface before the step", "is": "a minimum", "lengths_Å": {"O63–H97": 2.94, "O96–H97": 0.96, "Si74–O63": 1.63}, "stiff_vibrations_per_cm": [3803], "bonded_neighbours_Å": {"O63": "Si74 1.63, Si48 1.63", "Si74": "F100 1.58, O77 1.60, O78 1.61, O63 1.63", "O96": "H97 0.96, Si72 1.62", "H97": "O96 0.96"}, "bader_charges_e": {"O63": -1.67, "Si74": 3.36, "O96": -1.47, "H97": 0.65}, "gap_eV": {"r²SCAN+rVV10": 6.23, "HSE06-D3(BJ)": 7.38}, "band_edges_from_the_vacuum_eV": {"r²SCAN+rVV10": {"highest_filled": -8.32, "lowest_empty": -2.09}, "HSE06-D3(BJ)": {"highest_filled": -9.26, "lowest_empty": -1.89}}, "dipole_e_Å": -0.64, "angles_deg": {"Si74–O63–Si48": 125}}, {"state": "the arriving gas", "is": "a molecule of HF", "lengths_Å": {"F101–H102": 0.92}, "stiff_vibrations_per_cm": [4095], "bonded_neighbours_Å": {"F101": "H102 0.92", "H102": "F101 0.92"}, "bader_charges_e": {"F101": -0.72, "H102": 0.72}, "homo_lumo_gap_eV": {"r²SCAN+rVV10": 9.73, "HSE06-D3(BJ)": 10.74}}, {"state": "the path's start", "is": "a minimum", "energy_eV": -0.65, "lengths_Å": {"Si74–F101": 3.21, "O96–H102": 1.47, "O63–H97": 2.94, "F101–H102": 0.99, "O96–H97": 0.96, "Si74–O63": 1.63}, "stiff_vibrations_per_cm": [2811, 3826], "bonded_neighbours_Å": {"O63": "Si74 1.63, Si48 1.64", "Si74": "F100 1.58, O77 1.60, O78 1.61, O63 1.63", "O96": "H97 0.96, Si72 1.64", "H97": "O96 0.96", "F101": "H102 0.99", "H102": "F101 0.99"}, "bader_charges_e": {"O63": -1.67, "Si74": 3.36, "O96": -1.43, "H97": 0.65, "F101": -0.79, "H102": 0.74, "sum over the atoms from the gas": -0.05}, "gap_eV": {"r²SCAN+rVV10": 6.35, "HSE06-D3(BJ)": 7.49}, "dipole_e_Å": -0.7}, {"state": "the saddle", "is": "a saddle", "energy_eV": 0.22, "lengths_Å": {"Si74–F101": 1.73, "O96–H102": 0.99, "O63–H97": 1.31, "F101–H102": 1.67, "O96–H97": 1.16, "Si74–O63": 1.82}, "angles_deg": {"H102–F101–Si74": 102, "O63–Si74–F101": 87, "F101–H102–O96": 132, "H97–O96–H102": 98, "O96–H97–O63": 162, "Si74–O63–H97": 99}, "imaginary_wavenumber_per_cm": 436, "stiff_vibrations_per_cm": [1766, 3385], "bonded_neighbours_Å": {"O63": "Si48 1.67, Si74 1.82", "Si74": "F100 1.60, F101 1.73, O77 1.66, O78 1.68, O63 1.82", "O96": "H102 0.99, H97 1.16, Si72 1.68", "H97": "O96 1.16", "F101": "Si74 1.73", "H102": "O96 0.99"}, "bader_charges_e": {"O63": -1.59, "Si74": 3.37, "O96": -1.41, "H97": 0.66, "F101": -0.86, "H102": 0.68, "sum over the atoms from the gas": -0.19}, "gap_eV": {"r²SCAN+rVV10": 6.18, "HSE06-D3(BJ)": 7.31}, "dipole_e_Å": -0.54}, {"state": "the path's end", "is": "a minimum", "energy_eV": -1.4, "lengths_Å": {"Si74–F101": 1.58, "O96–H102": 0.96, "O63–H97": 0.97, "F101–H102": 2.14, "O96–H97": 1.81, "Si74–O63": 4.14}, "stiff_vibrations_per_cm": [3558, 3876], "bonded_neighbours_Å": {"O63": "H97 0.97, Si48 1.60", "Si74": "F100 1.57, F101 1.58, O78 1.59, O77 1.61", "O96": "H102 0.96, Si72 1.63", "H97": "O63 0.97", "F101": "Si74 1.58", "H102": "O96 0.96"}, "bader_charges_e": {"O63": -1.48, "Si74": 3.38, "O96": -1.45, "H97": 0.65, "F101": -0.86, "H102": 0.64, "sum over the atoms from the gas": -0.23}, "gap_eV": {"r²SCAN+rVV10": 6.34, "HSE06-D3(BJ)": 7.43}, "dipole_e_Å": -0.26}]}, "structures": {"about": "Positions in Å of the reacting groups and the atoms that hold them, with the vacuum along +z. The minima and saddles are r²SCAN+rVV10's. The slab is periodic in its plane, so two bonded atoms may be printed a cell apart.", "the path's start": "Si48 7.60 2.44 12.01; O63 7.16 2.78 13.55; Si72 8.22 6.41 14.74; Si74 7.38 1.77 14.81; O77 6.20 0.70 14.87; O78 8.75 0.91 14.85; O96 8.12 5.02 15.62; H97 7.26 4.64 15.82; F100 7.23 2.64 16.11; F101 9.90 3.37 15.97; H102 9.17 4.02 15.88", "the saddle": "Si48 7.56 2.46 12.10; O63 7.22 2.82 13.69; Si72 8.17 6.26 14.63; Si74 7.68 1.68 15.04; O77 6.39 0.68 14.73; O78 8.79 0.43 14.90; O96 7.65 4.74 15.13; H97 7.39 3.96 14.32; F100 7.05 2.23 16.41; F101 9.02 2.74 15.33; H102 8.27 4.19 15.66", "the path's end": "Si48 7.51 2.57 11.99; O63 6.69 3.24 13.18; Si72 8.28 6.12 14.68; Si74 8.03 0.66 16.13; O77 6.88 0.37 15.05; O78 9.49 0.30 15.61; O96 8.20 4.56 15.11; H97 7.19 3.65 13.91; F100 7.76 -0.14 17.45; F101 7.96 2.19 16.52; H102 8.19 4.26 16.02"}, "notes_on_the_results": {"doubts": ["The search met a form of the surface 0.24 eV below the one that it began from, and energies count from the lower. A state that doesn't share that form may be too high by about as much."]}, "run_times": ["r²SCAN+rVV10 relaxation in our DFT code, with the learned potential PET-MAD choosing the steps, 14 runs (100 to 102 atoms): 37 to 120 s each on 16 vCPUs (AMD EPYC, Intel Xeon).", "r²SCAN+rVV10 single point in our DFT code, with a search for lower electronic states, 17 runs (100 to 102 atoms): 43 to 102 s each on 16 vCPUs (AMD EPYC, Intel Xeon).", "search for the lowest product with the learned potential PET-MAD and D3(BJ), 2 runs (102 atoms): 647 to 1,000 s each on 16 vCPUs (AMD EPYC).", "search for the step's paths with the learned potential PET-MAD and D3(BJ) (102 atoms): 5,277 s on 16 vCPUs (AMD EPYC).", "starts for a second search with the learned potential PET-MAD and D3(BJ) (102 atoms): 707 s on 8 vCPUs (AMD EPYC).", "searches for saddles and their ends with a learned potential, and not DFT (102 atoms): 85 s on one shared H100.", "r²SCAN+rVV10 relaxation of a molecule in our DFT code, with the learned potential PET-MAD choosing the steps (2 atoms): 11 s on 8 vCPUs (AMD EPYC).", "r²SCAN+rVV10 single point of a molecule in our DFT code, with a search for lower electronic states (2 atoms): 17 s on 8 vCPUs (AMD EPYC).", "r²SCAN+rVV10 search for saddles and their ends in our DFT code, with the learned potential PET-MAD choosing the steps (102 atoms): 833 s on 16 vCPUs (AMD EPYC).", "first guesses at the step's saddles with the learned potential PET-MAD and D3(BJ) (102 atoms): 290 s on 16 vCPUs (Intel Xeon).", "relaxations with a learned potential, and not DFT (102 atoms): 79 s on one shared H100.", "checks of the proposed structures with the learned potential PET-MAD and D3(BJ) (102 atoms): 20 s on 8 vCPUs (AMD EPYC).", "rev-vdW-DF2 single point of a molecule in our DFT code, with a search for lower electronic states (2 atoms): 9 s on 8 vCPUs (AMD EPYC).", "RPBE single point of a molecule in our DFT code, with a search for lower electronic states (2 atoms): 6 s on 8 vCPUs (AMD EPYC).", "HSE06-D3(BJ) single point of a molecule in our DFT code, with a search for lower electronic states (2 atoms): 12 s on 8 vCPUs (AMD EPYC).", "ωB97M-V single point of a molecule in our DFT code, with a search for lower electronic states (2 atoms): 30 s on 8 vCPUs (AMD EPYC).", "rev-vdW-DF2 single point in our DFT code, with a search for lower electronic states (100 atoms): 44 s on 16 vCPUs (AMD EPYC).", "RPBE single point in our DFT code, with a search for lower electronic states (100 atoms): 64 s on 16 vCPUs (Intel Xeon).", "HSE06-D3(BJ) single point in our DFT code, with a search for lower electronic states (100 atoms): 19 s on one H200.", "ωB97M-V single point in our DFT code, with a search for lower electronic states (100 atoms): 27 s on one H200.", "rev-vdW-DF2 single points on 3 structures in our DFT code, with a search for lower electronic states (102 atoms): 334 s on 16 vCPUs (Intel Xeon).", "RPBE single points on 3 structures in our DFT code, with a search for lower electronic states (102 atoms): 96 s on 16 vCPUs (AMD EPYC).", "HSE06-D3(BJ) single points on 3 structures in our DFT code, with a search for lower electronic states (102 atoms): 34 s on one H200.", "ωB97M-V single points on 3 structures in our DFT code, with a search for lower electronic states (102 atoms): 65 s on one H200.", "r²SCAN+rVV10 force constants by finite differences in our DFT code, 4 runs (100 to 102 atoms): 493 to 709 s each on 16 vCPUs (AMD EPYC).", "r²SCAN+rVV10 force constants by finite differences in our DFT code (2 atoms): 25 s on 8 vCPUs (AMD EPYC).", "single points of a molecule or a capped cluster in HSE06-D3(BJ), ωB97M-V, r²SCAN+rVV10, in a triple-zeta basis, in our DFT code, 5 runs (2 to 19 atoms): 3 to 24 s each on 8 vCPUs (AMD EPYC, Intel Xeon).", "CCSD(T) of a molecule or a capped cluster in a triple-zeta basis, with MP2 in a quadruple-zeta one, in our DFT code, 4 runs (17 to 19 atoms): 37 to 131 s each on 16 vCPUs (AMD EPYC, Intel Xeon).", "CCSD(T) of a molecule or a capped cluster in a triple-zeta basis, with MP2 in a quadruple-zeta one, in our DFT code (2 atoms): 4 s on 8 vCPUs (AMD EPYC)."]}